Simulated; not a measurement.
{"subject": "Diffusion of one Mo adatom on one layer of pseudomorphic Ru on Cu(111)", "series": ["Adatoms on one layer of pseudomorphic Ru on Cu(111), in which the adatom changes", "Mo adatoms on Cu(111), with a pseudomorphic cap beneath them, in which the cap changes"], "substrate": "The cell has Cu₄₈Ru₁₆ and one adatom, in 10.08 × 10.08 Å at 60°, and is 21.7 Å high. It was cut from the fcc crystal (a = 3.564 Å in PBEsol), with close-packed rows along x, and its lowest 32 atoms are held. The added element's arrangement is a chosen model, begun on the sites that continue the metal's own stacking, and wasn't compared with others, such as mixed, clustered or misfitted ones. The clean slab was relaxed in each semilocal method, also from one random shake, which found nothing lower by over 0.02 eV. The lowest site's slab was also relaxed without its adatom. That found nothing lower in RPBE. It ended under that clean slab, by 0.21 eV in PBEsol (with atoms moved by up to 1.0 Å) and 0.87 eV in r²SCAN+rVV10 (with atoms moved by up to 1.1 Å). So there adsorption energies count from that reconstructed layer, which this cell's size may select, and whose arrangement the site may or may not share. The clean surface's other values, the changes from it and the names of places are of the first structure. No other reconstruction was tried, whatever the real face does.", "method": {"PBEsol": "Plane-wave PAW in the DFT code, with a cutoff of 420 eV (the middle of a smooth one), 3 × 3 k-points centred on Γ, Gaussian smearing of 0.15 eV extrapolated to zero, and a dipole correction. Sites and saddles were run without spin, unless a test of each found a lower magnetic state. Each site and saddle is converged to 0.03 eV/Å on DFT's own forces, and each saddle's DFT curvature along its path is negative or nearly zero, unless a doubt says otherwise. Forces had an SCF tolerance of 1e-6 eV an atom, which is looser than the default. Each energy had the default, and the program's search for lower electronic states. In a magnetic slab that search keeps the order of the slab's moments.", "r²SCAN+rVV10": "Converged in the same way at its own lattice constant (-0.1%), with a cutoff of 450 eV. Its points began at PBEsol's, and it had no search of its own for other sites or paths.", "RPBE": "Converged in the same way at its own lattice constant (+3.1%), with a cutoff of 420 eV. PBEsol's points didn't give its barriers, so it had a search of its own, from those paths.", "search": "The learned potential PET-MAD-S v1.6.0, corrected to this case's 166 PBEsol points, proposed the structures. From 6 unlike places it found 12 sites and traced 11 paths between sites, and 4 exchanges with one surface atom, of which DFT followed the lowest if it came within about 0.6 eV of the hops. Every energy here is DFT's, but which sites a saddle joins, and the stability of each point in other directions, rest on that corrected potential. An exchange that DFT didn't follow can still end far below the adatom's lowest site.", "left_out": "The energies have no zero-point or thermal part, and no spin–orbit coupling. The cell is neutral, and the surface has no defects but those named."}, "known_errors": ["No measurement on a strained, capped, alloyed or partly covered metal was compared. Against 87 measured barriers on flat faces, mostly of metals, r²SCAN+rVV10's median error is 26% (0.08 eV), more often too high than too low, which misses our mark of 20%. Between cases that share an adatom or a substrate and differ by over 0.1 eV, it has the right order in 169 of 186 pairs, with a mean error of 47% of the mean difference. The measurements have errors too, and those of different laboratories sometimes differ severalfold. On the 67 that all three have, the median errors are 25% in r²SCAN+rVV10, 26% in PBEsol and 19% in RPBE.", "Against 26 measured adsorption energies of metal atoms, nearly all on metals, r²SCAN+rVV10's median error is 26% (0.53 eV; always guessing the measured median gives 15%), and it binds too strongly in 21. That misses our mark of 10%.", "A harder search from other starts, begun on another potential, was made for 24 random cases of this sort. It changed none of 31 barriers by over 0.03 eV, and 2 more had a value in only one of the searches. Rearranged structures are only met by chance, and it met one over 0.1 eV below the usual search's lowest in 1 of those cases. In one its lowest site was 1.6 eV (20%) higher.", "In 15 random cases on flat metals, two more layers with a finer k-mesh and more vacuum changed barriers by a mean of 0.01 eV (2% of their mean size) and at most 0.03 eV, and adsorption energies by a mean of 0.04 eV (1% or less of their mean size) and at most 0.14 eV. In 1 case the larger cell gave no barrier. In one more the two cells' lowest sites were unlike structures, 2.8 eV apart.", "In 11 random cases on flat metals, a wider cell changed barriers by a mean of 0.01 eV (3% of their mean size) and at most 0.07 eV, and adsorption energies by a mean of 0.04 eV (1% of their mean size) and at most 0.11 eV. In one more the two cells' lowest sites were unlike structures, 1.1 eV apart."], "meanings": "An adsorption energy is from the clean slab and the free atom, and is negative where the atom binds. A barrier for hopping is the highest saddle on the lowest route that was found from the adatom's lowest site to a copy of it, less that site's energy. A structure counts as rearranged, and not as a site, if an atom of the slab has left its place, or if the adatom lies over 2 Å below where it would touch the slab from above (by covalent radii).", "doubts": ["Some of these results are doubtful; see the notes after them."], "energies_eV": {"barrier for hopping, in the easiest direction": {"PBEsol": 0.619, "r²SCAN+rVV10": 0.743, "RPBE": 0.256}, "adsorption energy": {"PBEsol": -6.892, "r²SCAN+rVV10": -5.589, "RPBE": -5.597}, "adsorption energy in the rearranged structure": {"PBEsol": -7.345}}, "agreement_between_methods": ["The barrier for hopping spans 0.487 eV among these 3 methods, or 90% of their mean size.", "The adsorption energy spans 1.303 eV among these 3 methods, or 22% of their mean size.", "They agree on the sign of each energy that more than one of them gives."], "routes_in_PBEsol": {"barrier for hopping, in the easiest direction": "Routes of this height span the whole plane. On the corrected potential one of them has 5 moves, of 0.7, 0.3, 0.4, 0.7 and 0.8 Å, and advances by (-1.3, 2.2) Å. At its highest saddle it is mostly the surface's atoms that move."}, "sites_and_saddles_in_PBEsol": {"lowest site": {"nearest_neighbours_A": "1 Ru at 2.36, 2 Ru at 2.44, 2 Ru at 2.67", "height_over_the_clean_slab's_outermost_atom_A": 1.26, "most_displaced_atom_of_the_slab": "Ru, by 1.35 Å, with its neighbours 1 Mo at 2.36, 2 Ru at 2.43, 2 Cu at 2.47, 1 Cu at 2.55, 2 Ru at 2.61, 1 Ru at 2.71 Å", "adatom's_Bader_charge_e": 0.6, "adatom's_Hirshfeld_moment_muB": 0.01, "cell's_moment_muB": 1.47, "atoms_around_the_adatom_A": "Mo 0.00 0.00 0.00; Ru 0.00 -1.82 -1.50; Ru 1.30 1.68 -1.21; Ru -1.30 1.68 -1.21; Ru 2.31 -0.65 -1.17; Ru -2.31 -0.65 -1.17; Ru 1.61 -2.88 -0.03; Ru -1.61 -2.88 -0.03; Cu 0.00 0.94 -3.34; Cu 1.30 -1.19 -3.51; Cu -1.30 -1.19 -3.51; Ru 0.00 3.86 -1.37"}, "saddle of the hop": {"energy_over_the_lowest_site_eV": 0.619, "place": "an hcp hollow (above an atom of the second layer)", "nearest_neighbours_A": "2 Ru at 2.31, 1 Ru at 2.33", "height_over_the_clean_slab's_outermost_atom_A": 1.71, "most_displaced_atom_of_the_slab": "Ru, by 0.61 Å", "adatom's_Bader_charge_e": 0.58, "adatom's_Hirshfeld_moment_muB": 0.0, "adatom's_rough_share_of_the_motion_along_the_path": 0.0, "atoms_around_the_adatom_A": "Mo 0.00 0.00 0.00; Ru 1.44 0.68 -1.67; Ru -1.34 0.66 -1.77; Ru 0.08 -1.62 -1.67; Ru -2.39 -1.55 -1.10; Ru 0.08 2.81 -1.52; Ru 2.67 -1.52 -1.60; Cu 0.06 -0.10 -3.84; Ru -3.73 0.67 -1.25; Ru -2.42 2.88 -1.72"}, "other site 1": {"energy_over_the_lowest_site_eV": 0.493, "nearest_neighbours_A": "3 Ru at 2.32", "height_over_the_clean_slab's_outermost_atom_A": 2.44, "most_displaced_atom_of_the_slab": "Ru, by 0.78 Å", "adatom's_Bader_charge_e": 0.51, "adatom's_Hirshfeld_moment_muB": 0.0, "atoms_around_the_adatom_A": "Mo 0.00 0.00 0.00; Ru -1.39 0.80 -1.67; Ru 0.00 -1.60 -1.67; Ru 1.39 0.80 -1.67; Ru 2.36 -1.36 -2.54; Ru -2.36 -1.36 -2.54; Ru 0.00 2.72 -2.54; Cu 0.00 0.00 -3.82"}, "other site 2": {"energy_over_the_lowest_site_eV": 0.753, "place": "an fcc hollow (above no atom of the second layer)", "nearest_neighbours_A": "3 Ru at 2.33", "height_over_the_clean_slab's_outermost_atom_A": 1.88, "most_displaced_atom_of_the_slab": "Ru, by 0.53 Å", "adatom's_Bader_charge_e": 0.56, "adatom's_Hirshfeld_moment_muB": 0.0, "atoms_around_the_adatom_A": "Mo 0.00 0.00 0.00; Ru 0.00 1.55 -1.74; Ru -1.34 -0.78 -1.74; Ru 1.35 -0.78 -1.74; Ru 2.53 1.46 -1.35; Ru 0.00 -2.91 -1.35; Ru -2.52 1.46 -1.36; Cu -1.27 0.73 -3.91; Cu 0.00 -1.47 -3.91; Cu 1.27 0.73 -3.91"}, "rearranged structure": {"energy_over_the_lowest_site_eV": -0.453, "nearest_neighbours_A": "3 Ru at 2.36, 3 Cu at 2.56, 2 Ru at 2.67, 1 Ru at 2.68", "height_over_the_clean_slab's_outermost_atom_A": -0.13, "most_displaced_atom_of_the_slab": "Ru, by 1.36 Å, with its neighbours 1 Mo at 2.36, 2 Ru at 2.51, 2 Ru at 2.65 Å", "adatom's_Bader_charge_e": 0.81, "adatom's_Hirshfeld_moment_muB": 0.0, "atoms_around_the_adatom_A": "Mo 0.00 0.00 0.00; Ru -1.63 -0.94 1.43; Ru 1.63 -0.94 1.43; Ru 0.00 1.88 1.43; Cu 0.00 -1.48 -2.09; Cu -1.28 0.74 -2.09; Cu 1.28 0.74 -2.09; Ru 0.00 -2.66 0.24; Ru -2.31 1.33 0.24; Ru 2.31 1.33 0.24; Cu -2.50 -1.44 -1.96; Cu 2.50 -1.44 -1.96; Cu 0.00 2.89 -1.96; Ru -2.50 -2.93 0.18; Ru -3.79 -0.69 0.18; Ru 2.50 -2.93 0.18; Ru 3.79 -0.69 0.18; Ru -1.29 3.63 0.18; Ru 1.29 3.63 0.18; Cu 0.00 0.00 -4.08"}}, "in_the_other_searches": {"RPBE": {"lowest site": {"nearest_neighbours_A": "1 Ru at 2.35, 2 Ru at 2.44, 1 Ru at 2.81", "size_of_the_adatom's_moment_muB": 0.05}, "saddle of the easiest hop": {"nearest_neighbours_A": "1 Ru at 2.32, 1 Ru at 2.34, 1 Ru at 2.40", "size_of_the_adatom's_moment_muB": 0.02}}}, "clean_surface": {"work_function_eV": {"PBEsol": 5.6, "r²SCAN+rVV10": 5.63, "RPBE": 5.3}, "top_layer's_d_band_centre_from_the_Fermi_level_eV": {"PBEsol": {"Ru": -1.57}}, "largest_Hirshfeld_moment_of_an_atom_muB": {"PBEsol": 0.0, "r²SCAN+rVV10": 0.73, "RPBE": 0.0}}, "free_atom": {"moment_muB": {"PBEsol": 6.0, "r²SCAN+rVV10": 6.0, "RPBE": 6.0}}, "notes_on_the_results": {"doubts": ["The search met a structure in which the atom has gone beneath the surface, or displaced or reacted with its atoms, and which is 0.45 eV lower in PBEsol and 0.40 eV lower in RPBE. So any barriers are those of a metastable adatom, and the barrier to that structure, which wasn't calculated, may be lower.", "In PBEsol a path between sites that is lower than the hop leads down into a rearranged structure, on the corrected potential. It wasn't counted as a hop, so the atom may well sink or react before it hops, and no rates are given.", "The separate search in RPBE gave a lower barrier for hopping in the easiest direction. Its saddle isn't quite PBEsol's, so the difference may be a missed path's, and not the functional's.", "The clean slab is magnetic in r²SCAN+rVV10 (up to 0.73 μB on an atom), but not in PBEsol and RPBE. That magnetism may be an error of the functional, which its values then carry."]}, "run_times": ["r²SCAN+rVV10 relaxation of a bulk metal in the DFT code (1 atoms): 8 s on 8 vCPUs (AMD EPYC).", "r²SCAN+rVV10 relaxation of a clean slab (64 atoms): 1,326 s on 16 vCPUs (AMD EPYC).", "PBEsol relaxation of a bulk metal in the DFT code (1 atoms): 7 s on 8 vCPUs (AMD EPYC).", "PBEsol relaxation of a clean slab, 2 runs (64 atoms): 56 to 184 s each on 16 vCPUs (AMD EPYC).", "search for sites and paths on the learned potential PET-MAD-S v1.6.0 (65 atoms): 1,002 s on 8 vCPUs (AMD EPYC).", "PBEsol single points that steer the search in the DFT code, 17 runs (65 atoms): 36 to 215 s each on 16 vCPUs (AMD EPYC, AMD EPYC 9755, Intel Xeon, Intel Xeon 6975P-C).", "search for sites and paths on the learned potential PET-MAD-S v1.6.0, corrected to the DFT points so far, 11 runs (65 atoms): 692 to 4,532 s each on 8 vCPUs (AMD EPYC, Intel Xeon).", "PBEsol points that settle a minimum, and its search for lower states, in the DFT code, 5 runs (65 atoms): 325 to 780 s each on 16 vCPUs (AMD EPYC, Intel Xeon, Intel Xeon Platinum 8488C).", "PBEsol points that settle a saddle, and its search for lower states, in the DFT code, 11 runs (65 atoms): 242 to 2,518 s each on 16 vCPUs (AMD EPYC, AMD EPYC 9755, Intel Xeon, Intel Xeon Platinum 8488C).", "search for sites and paths on the learned potential PET-MAD-S v1.6.0, corrected to the DFT points so far, 4 runs (65 atoms): 461 to 2,034 s each on 16 vCPUs (AMD EPYC, Intel Xeon).", "PBEsol single point of a clean slab, with the search for lower states, in the DFT code (64 atoms): 175 s on 16 vCPUs (AMD EPYC).", "PBEsol states of a free atom in the DFT code (1 atoms): 10 s on 8 vCPUs (AMD EPYC).", "r²SCAN+rVV10 single point of a clean slab, with the search for lower states, in the DFT code (64 atoms): 332 s on 16 vCPUs (AMD EPYC).", "r²SCAN+rVV10 states of a free atom in the DFT code (1 atoms): 25 s on 8 vCPUs (AMD EPYC).", "r²SCAN+rVV10 points that settle a minimum, and its search for lower states, in the DFT code (65 atoms): 4,711 s on 16 vCPUs (Intel Xeon).", "r²SCAN+rVV10 points that settle a saddle, and its search for lower states, in the DFT code, 2 runs (65 atoms): 1,727 to 10,270 s each on 16 vCPUs (AMD EPYC, Intel Xeon).", "RPBE relaxation of a bulk metal in the DFT code (1 atoms): 6 s on 8 vCPUs (AMD EPYC).", "RPBE relaxation of a clean slab, 2 runs (64 atoms): 102 to 521 s each on 16 vCPUs (AMD EPYC).", "RPBE single point of a clean slab, with the search for lower states, in the DFT code (64 atoms): 509 s on 16 vCPUs (AMD EPYC).", "RPBE states of a free atom in the DFT code (1 atoms): 9 s on 8 vCPUs (AMD EPYC).", "RPBE points that settle a minimum, and its search for lower states, in the DFT code, 2 runs (65 atoms): 1,040 to 1,708 s each on 16 vCPUs (AMD EPYC, AMD EPYC 9755).", "RPBE points that settle a saddle, and its search for lower states, in the DFT code, 10 runs (65 atoms): 269 to 2,852 s each on 16 vCPUs (AMD EPYC, Intel Xeon, Intel Xeon Platinum 8488C).", "RPBE single points that steer the search in the DFT code, 5 runs (65 atoms): 73 to 320 s each on 16 vCPUs (AMD EPYC, AMD EPYC 9755, Intel Xeon).", "search for sites and paths on the learned potential PET-OMat-S v1.0.0, corrected to the DFT points so far, 17 runs (65 atoms): 165 to 2,171 s each on 8 vCPUs (AMD EPYC, Intel Xeon).", "RPBE single points that steer the search in the DFT code, 5 runs (65 atoms): 10 to 26 s each on one H100.", "RPBE points that settle a saddle, and its search for lower states, in the DFT code, 7 runs (65 atoms): 82 to 161 s each on one H100.", "RPBE points that settle a minimum, and its search for lower states, in the DFT code, 4 runs (65 atoms): 38 to 53 s each on one H100.", "search for sites and paths on the learned potential PET-OMat-S v1.0.0, corrected to the DFT points so far (65 atoms): 880 s on 16 vCPUs (Intel Xeon).", "PBEsol single points that steer the search in the DFT code (65 atoms): 12 s on one H100.", "PBEsol points that settle a minimum, and its search for lower states, in the DFT code, 2 runs (65 atoms): 39 to 117 s each on one H100.", "PBEsol points that settle a saddle, and its search for lower states, in the DFT code (65 atoms): 62 s on one H100.", "r²SCAN+rVV10 points that settle a saddle, and its search for lower states, in the DFT code (65 atoms): 448 s on one H100.", "PBEsol relaxation of a clean slab (64 atoms): 16 s on one H100.", "PBEsol single point of a clean slab, with the search for lower states, in the DFT code (64 atoms): 34 s on one H100.", "r²SCAN+rVV10 relaxation of a clean slab (64 atoms): 36 s on one H100.", "r²SCAN+rVV10 single point of a clean slab, with the search for lower states, in the DFT code (64 atoms): 64 s on one H100.", "RPBE relaxation of a clean slab (64 atoms): 13 s on one H100.", "RPBE single point of a clean slab, with the search for lower states, in the DFT code (64 atoms): 46 s on one H100."]}